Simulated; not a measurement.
{"defect": "interstitial H", "place": "1.5 Å into the amorphous SiO₂ from interface 1, the metal face, (0001), of Al₀.₂₅Ga₀.₇₅N under SiO₂", "stack": "SiO₂ on the polar faces of Al₀.₂₅Ga₀.₇₅N", "series": ["interstitial H in a stack of SiO₂ on the polar faces of Al₀.₂₅Ga₀.₇₅N, by its depth at interface 1, the metal face, (0001), of Al₀.₂₅Ga₀.₇₅N under SiO₂"], "model": "The clean cell has 266 atoms and is 11.5 × 11.5 Å in the plane. It repeats 12 Å of Al₀.₂₅Ga₀.₇₅N and 13 Å of amorphous SiO₂, with no vacuum. In the plane the Al₀.₂₅Ga₀.₇₅N has r²SCAN's lattice constant of GaN (a = 3.184 Å). About a quarter of each plane's cations are Al, at random, but its band edges are an ordered alloy's. The film is one small, fully bonded network of about 2.3 g/cm³, which stands in for the glass. Interface 1 has nine Ga–O and three Al–O bonds to the film. Interface 2 has seven N–Si and four N–Ga bonds to the film, with four Ga atoms in the film beside it. Both faces' bonding was chosen by counting electrons, to fill every bond and to offset the crystal's polarisation. The cell has one threefold Al atom and three threefold O atoms. The cell began with the bonds of a model of SiO₂ on the polar faces of GaN. That is one of 48 networks that were annealed by switching bonds under a model of springs, with six H atoms on chosen sorts of site. The learned potential PET-MAD relaxed the lowest, and r²SCAN chose among eight for a low energy, a clean gap, a small field in the channel and a usual density. The cell was aged until 47 anneals and pushes with PET-MAD proposed nothing that r²SCAN put 0.01 eV lower. r²SCAN then relaxed its atoms and its period. A real interface has many local structures, and this is only one.", "method": "Plane-wave PAW DFT in our DFT code, with waves that fade out about a cutoff of 510 eV and end at 561, the one k-point (¼, ¼, ¼) and 0.01 eV of Gaussian smearing. The meta-GGA r²SCAN and the screened hybrid HSE06 each relaxed all the atoms, at a fixed lattice. The learned potential PET-MAD, which knows no charge, relaxed 70 starts near this site and proposed 30 forms. Rough neutral single points, and then the relaxed states' orbitals, suggested which charges could be stable with the Fermi level between about -1.0 and 5.3 eV on HSE06's scale below. No charge past ±4 was tried, nor past ±2 in a cell that differs from the clean one only by an O atom or an added H. r²SCAN relaxed the likeliest forms, and some that were built by rule, with the charge +1, 0 or −1. In each charge that it held, it also relaxed any new form among the lowest two that another learned potential found from those forms and 32 or more distortions. That search had two rounds, whose starts and forms are counted together, repeats included. The second had more and other distortions, and handed up to twice as many forms to r²SCAN. HSE06 relaxed the lowest of them and further starts, with the charge +1, 0 or −1. Each charge's lowest state was then solved again, in every functional, with a free spin and a search for lower electronic states. A charge counts only if it stays at the defect. Its periodic images are removed by this study's own solution of Komsa and Pasquarello's model, with a Gaussian charge and a fitted dipole between layers of calculated permittivity, lined up at the far atoms. As a check, HSE06 relaxed each state again in a cell of twice the area, without that search. A layer's band edges are calculated apart, in the same functional on a k-mesh, and lined up by the potential at its inner atoms. They are the bulk material's, and lack a thin layer's confinement, though a monolayer's are those of the lone sheet. A crystal's have r²SCAN's shift from spin–orbit coupling, which nothing else has, and a glass's lie in the tails of its bands. No energy has vibrations or temperature.", "known_errors": "Against 10 measured levels of dangling bonds at Si and SiC under SiO₂, HSE06 was 0.58 eV off on average (28% of the gap). That failed our check, as it did no better between like cases than predicting no change. On Si its +1/0 levels were on average 0.31 eV too low (28%), and its 0/−1 levels 0.13 eV too high (12%). On the hollow site, which was tried afterwards, its +1/0 level was 0.43 eV too low (13%), and its 0/−1 level 0.92 eV too high (28%). Against 46 measured levels of main-group defects in bulk crystals, placed in the middle of such stacks' channels, HSE06 gave a value for 43, and was 0.13 eV off on average (7% of the gap). That missed our marks, but beat predicting no change between like cases. Against 24 measured levels of transition metals placed likewise, HSE06 was 0.18 eV off on average (13% of the gap). That passed our check. Against 9 measured levels in insulators, which are less surely assigned, HSE06 gave a value for 7, and was 0.54 eV off on average (8% of the insulator's calculated gap), mostly too low. That missed our marks, but beat predicting no change between like cases. Against 36 measured valence offsets at insulators, HSE06 was 0.73 eV off on average (36% of their size), mostly too low. That missed our marks, but beat predicting no change between like cases. HSE06's isotropic hyperfine couplings were a median of 22% from 9 measured ones. That missed our marks, but beat predicting no change between like cases. This stack's HSE06 barrier for holes from Al₀.₂₅Ga₀.₇₅N into amorphous SiO₂, at its (0001) face, is 2.27 eV (70%) under one laboratory's measurement. A 4×4 k-mesh moved r²SCAN's formation energies of seven defects by up to 0.03 eV (about 1%) in a stack on Si that is 12 Å wide, and a Si vacancy's by 0.18 eV (about 5%) in one of 11 Å. The search for forms had one round unless the method says two, and it can miss a lower one, above all in a glass. After one round, a harder search put some charge over 0.1 eV lower in r²SCAN in 18 of 70 random defects, by 0.55 eV on average (19% of those formation energies) and up to 1.3. After two, a third round did so in 8 of 50 others, by 0.47 eV on average (23% of those formation energies) and up to 1.0. A state with fewer than two unpaired electrons had our DFT code's light search for lower electronic states, and its standard one lowered none of 180 such states. In 139 defects, VASP's r²SCAN levels on the same structures differed by 0.02 eV on average (0.8% of the first layer's HSE06 gap).", "notes": ["In HSE06's charge 0 the H is no atom or hydride, but still a proton on an anion, and each electron beyond charge +1 lies on the stack's own atoms beside it.", "The defect may have further levels in its own layer's wider gap, since a charge whose orbital lies in the bands of Al₀.₂₅Ga₀.₇₅N can't be kept on it here.", "In charge +1 it lies 1.0 Å into the Al₀.₂₅Ga₀.₇₅N from interface 1, the metal face, (0001), of Al₀.₂₅Ga₀.₇₅N under SiO₂."], "conventions": "Edges, levels and orbitals count from each functional's own valence edge of Al₀.₂₅Ga₀.₇₅N, where that layer comes nearest to the defect. A formation energy has the Fermi level there, and exchanges atoms with H₂ molecules. Atoms keep their numbers in the clean stack. The near atoms' places count from the defect's centre, with z across the layers. Each is at its periodic image nearest that, so a bond may cross the cell's edge. An IAO charge is an atom's charge in our DFT code's intrinsic atomic orbitals. A distortion includes any shift of whole layers against each other, which so small a cell can exaggerate.", "band_edges_eV": {"HSE06": {"Al₀.₂₅Ga₀.₇₅N": {"valence": 0.0, "conduction": 3.72}, "amorphous SiO₂": {"valence": -1.0, "conduction": 6.47}}, "HISS": {"Al₀.₂₅Ga₀.₇₅N": {"valence": 0.0, "conduction": 4.6}, "amorphous SiO₂": {"valence": -1.26, "conduction": 7.28}}, "TASK": {"Al₀.₂₅Ga₀.₇₅N": {"valence": 0.0, "conduction": 3.68}, "amorphous SiO₂": {"valence": -0.9, "conduction": 7.6}}, "r²SCAN": {"Al₀.₂₅Ga₀.₇₅N": {"valence": 0.0, "conduction": 2.9}, "amorphous SiO₂": {"valence": -0.74, "conduction": 5.62}}, "G₀W₀ from HSE06, in the bulk crystal, on HSE06's scale, with no like correction to the defect's levels": {"known_error": "G₀W₀'s edges aren't shown to be better than the hybrids'. It has no vertex terms or vibrations, its gap of Si is 1.41 eV, or 26% over the 1.12 measured at room temperature, and a start from r²SCAN made seven crystals' gaps 6 to 15% narrower.", "Al₀.₂₅Ga₀.₇₅N": {"valence": -0.83, "conduction": 3.65}}}, "lowest held charges as the Fermi level rises through the gap of Al₀.₂₅Ga₀.₇₅N": {"HSE06": ["+1", "−1"], "HISS": ["+1", "−1"], "TASK": ["+1", "−1"], "r²SCAN": ["+1", "−1"]}, "charge_transition_levels": [{"charges": "+1/0", "eV": {"HSE06": 3.46, "HISS": 4.06, "TASK": 2.97, "r²SCAN": 2.8}, "against Al₀.₂₅Ga₀.₇₅N": {"in the gap": ["HSE06", "HISS", "TASK", "r²SCAN"]}, "in_HSE06": {"both_charges_can_be_the_lowest": false, "mass_weighted_distortion_angstrom_root_u": 15.6, "that without the shift of the whole Al₀.₂₅Ga₀.₇₅N against the rest": 13.3, "note": "The two charges differ in their bonds, so the distortion and any relaxation energy include that rebonding, which may have a barrier.", "from the edges of Al₀.₂₅Ga₀.₇₅N, eV": {"over_valence": 3.46, "under_conduction": 0.25}, "from the edges of amorphous SiO₂, eV": {"over_valence": 4.46, "under_conduction": 3.01}, "at the fixed atoms of charge 0": {"vertical_level_eV": 1.64, "relaxation_energy_eV": 1.83}, "eV in a cell of twice the area": 3.46}}, {"charges": "+1/−1", "eV": {"HSE06": 2.5, "HISS": 2.98, "TASK": 1.87, "r²SCAN": 1.88}, "against Al₀.₂₅Ga₀.₇₅N": {"in the gap": ["HSE06", "HISS", "TASK", "r²SCAN"]}, "in_HSE06": {"both_charges_can_be_the_lowest": true, "mass_weighted_distortion_angstrom_root_u": 15.3, "that without the shift of the whole Al₀.₂₅Ga₀.₇₅N against the rest": 13.1, "note": "The two charges differ in their bonds, so the distortion and any relaxation energy include that rebonding, which may have a barrier.", "from the edges of Al₀.₂₅Ga₀.₇₅N, eV": {"over_valence": 2.5, "under_conduction": 1.22}, "from the edges of amorphous SiO₂, eV": {"over_valence": 3.5, "under_conduction": 3.97}, "eV in a cell of twice the area": 2.49}}, {"charges": "0/−1", "eV": {"HSE06": 1.54, "HISS": 1.89, "TASK": 0.78, "r²SCAN": 0.95}, "against Al₀.₂₅Ga₀.₇₅N": {"in the gap": ["HSE06", "HISS", "TASK", "r²SCAN"]}, "in_HSE06": {"both_charges_can_be_the_lowest": false, "mass_weighted_distortion_angstrom_root_u": 3.1, "note": "The two charges differ in their bonds, so the distortion and any relaxation energy include that rebonding, which may have a barrier.", "from the edges of Al₀.₂₅Ga₀.₇₅N, eV": {"over_valence": 1.54, "under_conduction": 2.18}, "from the edges of amorphous SiO₂, eV": {"over_valence": 2.54, "under_conduction": 4.94}, "at the fixed atoms of charge −1": {"vertical_level_eV": 0.09, "relaxation_energy_eV": 1.45}, "eV in a cell of twice the area": 1.53}}], "U = E(q+1) + E(q−1) − 2E(q), in eV, by q": {"0": {"HSE06": -1.93, "HISS": -2.17, "TASK": -2.19, "r²SCAN": -1.86}}, "agreement_of_the_functionals": {"formation_energies_of_one_sign": "3 of 3"}, "run_times": ["r²SCAN relaxation in our DFT code, 27 runs (266 to 267 atoms): 43 to 829 s each on 16 vCPUs (AMD EPYC, Intel Xeon).", "search of the defect's forms with the learned potential PET-MAD, 2 runs (267 atoms): 401 to 523 s each on 16 vCPUs (AMD EPYC, Intel Xeon).", "r²SCAN single point with a search for lower states in our DFT code, 4 runs (266 to 267 atoms): 146 to 433 s each on 16 vCPUs (AMD EPYC, Intel Xeon).", "r²SCAN rough single points on the proposed forms in our DFT code, 8 runs (267 atoms): 111 to 313 s each on 16 vCPUs (AMD EPYC, Intel Xeon).", "relaxations with a learned potential, and not DFT, 6 runs (267 atoms): 8 to 16 s each on one shared H100.", "HSE06 relaxation in our DFT code, 4 runs (266 to 533 atoms): 25 to 87 s each on one H100.", "HSE06 single point with a search for lower states in our DFT code (266 atoms): 35 s on one H200.", "HSE06 relaxation in our DFT code, 3 runs (267 atoms): 636 to 769 s each on 16 vCPUs (AMD EPYC 9755, Intel Xeon).", "HSE06 relaxation in our DFT code, 2 runs (267 atoms): 642 to 772 s each on 32 vCPUs (AMD EPYC 9755).", "HSE06 single point with a search for lower states in our DFT code, 5 runs (267 atoms): 708 to 4,934 s each on 32 vCPUs (AMD EPYC, AMD EPYC 9755, Intel Xeon).", "HISS single point with a search for lower states in our DFT code, 3 runs (267 atoms): 702 to 1,646 s each on 32 vCPUs (AMD EPYC, Intel Xeon).", "HISS single point with a search for lower states in our DFT code (266 atoms): 73 s on one H100.", "TASK single point with a search for lower states in our DFT code, 4 runs (266 to 267 atoms): 122 to 634 s each on 16 vCPUs (AMD EPYC, Intel Xeon).", "HSE06 relaxation in our DFT code (532 atoms): 41 s on one H200."]}